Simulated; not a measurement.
{"formula": "BaGaAlTe4", "space_group": "P4/nbm", "property": "shifts of the vibrations at Γ with pressure", "method": {"name": "harmonic modes at Γ, from force constants by displacements in r²SCAN+rVV10, in cells with 2% less and more volume, with the shape and atoms relaxed", "program": "The DFT code, with our own scripts for the modes and their slopes", "known_error": "In our tests on 14 insulators without moments, half of 62 measured slopes, all under 10 cm⁻¹ per GPa, were met within 0.4, and nine in ten within 1.1."}, "notes": ["A Grüneisen parameter is −d ln ν/d ln V, and a slope is that times the frequency over the bulk modulus, both at zero pressure and 0 K.", "Under 50 cm⁻¹ neither a Grüneisen parameter nor a slope counts as a value, since a small error in the forces can change them much.", "In our tests, two codes' Grüneisen parameters differed by up to 0.15 for lines above 170 cm⁻¹, and mostly by up to 0.4 for those from 90 to 150, and none under 90 was compared. For a line near 90 cm⁻¹ that pressure softens fast, they were −5.9 and −4.4.", "Polar modes are taken at their transverse frequencies.", "The values leave out spin–orbit coupling.", "The remaining notes are on the crystal's structure and ground state.", "The gap in r²SCAN+rVV10 is typically 20 to 30% too narrow, by our tests.", "With spin–orbit coupling a gap in r²SCAN+rVV10 is usually too narrow, so it needn't be nearer the real one than the gap without."], "values": {"highest_mode_slope_cm-1_per_GPa": 7.3, "highest_mode_gruneisen_parameter": 0.57, "least_gruneisen_parameter_of_modes_from_50_cm-1": 0.1, "modes": [{"frequency_cm-1": 30, "symmetry": "A2g", "allowed_in": "neither Raman nor infrared", "gruneisen_parameter": null, "slope_cm-1_per_GPa": null, "kinetic_energy_and_motion": "Ba 56%, Te 44%"}, {"frequency_cm-1": 48, "symmetry": "Eg", "allowed_in": "Raman", "gruneisen_parameter": null, "slope_cm-1_per_GPa": null, "kinetic_energy_and_motion": "Te 65%, Ba 17%"}, {"frequency_cm-1": 55, "symmetry": "B2g", "allowed_in": "Raman", "gruneisen_parameter": 2.5, "slope_cm-1_per_GPa": 5.2, "kinetic_energy_and_motion": "Te 80%, Ga 17%"}, {"frequency_cm-1": 63, "symmetry": "B2u", "allowed_in": "neither Raman nor infrared", "gruneisen_parameter": 2.1, "slope_cm-1_per_GPa": 5.1, "kinetic_energy_and_motion": "Te 100%"}, {"frequency_cm-1": 64, "symmetry": "Eu", "allowed_in": "infrared", "gruneisen_parameter": 0.3, "slope_cm-1_per_GPa": 0.7, "kinetic_energy_and_motion": "Te 59%, Ba 24%, Ga 18%"}, {"frequency_cm-1": 66, "symmetry": "A2u", "allowed_in": "infrared", "gruneisen_parameter": 1.9, "slope_cm-1_per_GPa": 4.8, "kinetic_energy_and_motion": "Ba 73%, Te 19%"}, {"frequency_cm-1": 69, "symmetry": "Eg", "allowed_in": "Raman", "gruneisen_parameter": 0.5, "slope_cm-1_per_GPa": 1.2, "kinetic_energy_and_motion": "Te 58%, Ba 24%, Ga 16%"}, {"frequency_cm-1": 76, "symmetry": "Eu", "allowed_in": "infrared", "gruneisen_parameter": 0.7, "slope_cm-1_per_GPa": 2.0, "kinetic_energy_and_motion": "Te 76%"}, {"frequency_cm-1": 82, "symmetry": "B1g", "allowed_in": "Raman", "gruneisen_parameter": 1.2, "slope_cm-1_per_GPa": 3.9, "kinetic_energy_and_motion": "Te 100%"}, {"frequency_cm-1": 85, "symmetry": "A2g", "allowed_in": "neither Raman nor infrared", "gruneisen_parameter": 2.8, "slope_cm-1_per_GPa": 9.1, "kinetic_energy_and_motion": "Te 56%, Ba 44%"}, {"frequency_cm-1": 85, "symmetry": "Eg", "allowed_in": "Raman", "gruneisen_parameter": 1.2, "slope_cm-1_per_GPa": 3.9, "kinetic_energy_and_motion": "Te 93%"}, {"frequency_cm-1": 88, "symmetry": "A1u", "allowed_in": "neither Raman nor infrared", "gruneisen_parameter": 1.3, "slope_cm-1_per_GPa": 4.4, "kinetic_energy_and_motion": "Te 100%"}, {"frequency_cm-1": 97, "symmetry": "Eg", "allowed_in": "Raman", "gruneisen_parameter": 1.9, "slope_cm-1_per_GPa": 7.3, "kinetic_energy_and_motion": "Ba 52%, Te 40%"}, {"frequency_cm-1": 106, "symmetry": "Eu", "allowed_in": "infrared", "gruneisen_parameter": 2.0, "slope_cm-1_per_GPa": 8.2, "kinetic_energy_and_motion": "Te 54%, Ba 45%"}, {"frequency_cm-1": 111, "symmetry": "B2g", "allowed_in": "Raman", "gruneisen_parameter": 0.1, "slope_cm-1_per_GPa": 0.6, "kinetic_energy_and_motion": "Te 87%"}, {"frequency_cm-1": 112, "symmetry": "A2u", "allowed_in": "infrared", "gruneisen_parameter": 0.2, "slope_cm-1_per_GPa": 1.0, "kinetic_energy_and_motion": "Te 84%"}, {"frequency_cm-1": 120, "symmetry": "B1u", "allowed_in": "neither Raman nor infrared", "gruneisen_parameter": 0.2, "slope_cm-1_per_GPa": 1.0, "kinetic_energy_and_motion": "Te 100%"}, {"frequency_cm-1": 125, "symmetry": "A1g", "allowed_in": "Raman", "gruneisen_parameter": 0.4, "slope_cm-1_per_GPa": 1.7, "kinetic_energy_and_motion": "Te 100%"}, {"frequency_cm-1": 145, "symmetry": "B1u", "allowed_in": "neither Raman nor infrared", "gruneisen_parameter": 0.6, "slope_cm-1_per_GPa": 3.5, "kinetic_energy_and_motion": "Te 100%"}, {"frequency_cm-1": 147, "symmetry": "A1g", "allowed_in": "Raman", "gruneisen_parameter": 0.6, "slope_cm-1_per_GPa": 3.6, "kinetic_energy_and_motion": "Te 100%"}, {"frequency_cm-1": 180, "symmetry": "Eu", "allowed_in": "infrared", "gruneisen_parameter": 0.18, "slope_cm-1_per_GPa": 1.3, "kinetic_energy_and_motion": "Ga 67%, Te 29%; stretches Ga–Te"}, {"frequency_cm-1": 186, "symmetry": "Eg", "allowed_in": "Raman", "gruneisen_parameter": 0.3, "slope_cm-1_per_GPa": 2.2, "kinetic_energy_and_motion": "Ga 64%, Te 30%; stretches Ga–Te"}, {"frequency_cm-1": 200, "symmetry": "B2g", "allowed_in": "Raman", "gruneisen_parameter": 0.16, "slope_cm-1_per_GPa": 1.2, "kinetic_energy_and_motion": "Ga 72%, Te 23%; stretches Ga–Te"}, {"frequency_cm-1": 201, "symmetry": "A2u", "allowed_in": "infrared", "gruneisen_parameter": 0.2, "slope_cm-1_per_GPa": 1.6, "kinetic_energy_and_motion": "Ga 74%, Te 20%; stretches Ga–Te"}, {"frequency_cm-1": 291, "symmetry": "Eu", "allowed_in": "infrared", "gruneisen_parameter": 0.68, "slope_cm-1_per_GPa": 7.7, "kinetic_energy_and_motion": "Al 83%; stretches Al–Te"}, {"frequency_cm-1": 304, "symmetry": "Eg", "allowed_in": "Raman", "gruneisen_parameter": 0.63, "slope_cm-1_per_GPa": 7.4, "kinetic_energy_and_motion": "Al 81%; stretches Al–Te"}, {"frequency_cm-1": 326, "symmetry": "B2g", "allowed_in": "Raman", "gruneisen_parameter": 0.55, "slope_cm-1_per_GPa": 6.9, "kinetic_energy_and_motion": "Al 86%; stretches Al–Te"}, {"frequency_cm-1": 333, "symmetry": "A2u", "allowed_in": "infrared", "gruneisen_parameter": 0.57, "slope_cm-1_per_GPa": 7.3, "kinetic_energy_and_motion": "Al 87%; stretches Al–Te"}], "bulk_modulus_GPa": 26, "percent_change_of_axes_for_1_percent_of_volume": {"a": 0.4, "c": 0.2}}, "structure": {"origin_choice": 2, "cell": {"a": 8.511, "c": 6.724}, "sites": [["Ba", "2a", 0.25, 0.25, 0], ["Ga", "2c", 0.75, 0.25, 0], ["Al", "2d", 0.75, 0.25, 0.5], ["Te", "8m", 0.0812, 0.9188, 0.2525]], "relaxed_in": "r²SCAN+rVV10", "starting_structure": "a calculated one, made by putting other elements into a structure from the Materials Project or the Crystallography Open Database and relaxing it with the learned potential PET-OMat"}, "ground_state": {"method": "r²SCAN+rVV10", "program": "dft", "energy_above_hull_meV_per_atom": 0, "magnetic_order": "none"}, "notes_on_the_results": {"notes": ["A separate calculation of its harmonic spectrum, by frozen waves, found no imaginary mode at its own wavevectors."]}, "run_times": {"this_property": ["r²SCAN+rVV10 relaxation in a fixed cell, 5 runs (14 atoms, 72 k-points): from 9 s (1 step) to 42 s (4 steps) on 16 vCPUs (AMD EPYC), summing to 99 s.", "r²SCAN+rVV10 finite-difference Γ-point phonons with their ground state, 4 runs (14 atoms): from 89 s (54 k-points) to 8.1 min (180 k-points) on 16 vCPUs (Intel Xeon), summing to 19 min.", "Together these used 5.5 vCPU-hours."]}}